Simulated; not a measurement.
{"formula": "ZnC4N6", "space_group": "Pnma", "property": "barrier to an ion's migration", "of": {"ion": "Zn", "charge": 2, "mechanism": "interstitial", "path": "the easiest"}, "method": {"name": "a search for hops in the learned potential PET-MAD, which gave no path to be calculated in r²SCAN+rVV10", "program": "UPET 0.3.1 and ASE 3.30", "known_error": "For insulators' own interstitials we have compared only four barriers with measurements, and plain r²SCAN was 0.2 to 0.4 eV too low for F in three fluorites, and 0.06 for Ag in AgBr."}, "notes": ["Within one search, any second potential only recalculates the energies, with no atom moved, and its figures aren't given here.", "The remaining notes are on the crystal's structure and ground state.", "The gap in r²SCAN+rVV10 is typically 20 to 30% too narrow, by our tests."], "values": {"barrier_eV": null}, "structure": {"cell": {"a": 7.66, "b": 7.6, "c": 11.33}, "sites": [["Zn", "4c", 0.2162, 0.25, 0.1558], ["C", "4c", 0.0641, 0.25, 0.478], ["C", "4c", 0.3625, 0.25, 0.4724], ["C", "8d", 0.2259, 0.1007, 0.7755], ["N", "4c", 0.004, 0.25, 0.0649], ["N", "4c", 0.1613, 0.25, 0.8039], ["N", "4c", 0.2154, 0.25, 0.5259], ["N", "4c", 0.4187, 0.25, 0.0525], ["N", "8d", 0.226, 0.0425, 0.2569]], "relaxed_in": "r²SCAN+rVV10", "starting_structure": "a measured one from the Crystallography Open Database"}, "ground_state": {"method": "r²SCAN+rVV10", "program": "dft", "energy_above_hull_meV_per_atom": 293, "magnetic_order": "none"}, "notes_on_the_results": {"notes": ["No barrier is given, since in the learned potential PET-MAD the atoms round the interstitial rearrange too far for it to be followed from site to site, which can be a sign that the crystal itself is unstable. That rests on structures that the potential relaxed and DFT didn't."]}, "run_times": {"this_property": ["The learned potential PET-MAD, relaxations and nudged elastic bands for an interstitial's hops, unfinished (89 atoms): 6.1 min on 16 vCPUs (Intel Xeon)."]}}